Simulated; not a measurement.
{"series": "The residual resistivity of nitrides with F on sites of N, about 12 for each 100 of all the crystal's sites", "what_changes": "the host", "about": "These values are gathered from the members' own records, and the series may have further members that aren't given here. A pair of members is compared in the methods that have both. The methods disagree on it if two put it in opposite orders, each by more than any stated margin, and it's otherwise too close to tell if one is within that margin. Signs are counted likewise. A percentage is null where the mean size is within the margin. Agreement between methods doesn't show that they're right.", "quantities": [{"quantity": "the residual resistivity, in µΩ·cm", "methods_and_checks": ["The Kubo–Greenwood formula on plane-wave DFT in VASP, with our own extrapolation from an added scattering rate η to none, in three random supercells of about 200 sites, with their atoms at rest after relaxations by a learned potential and then PBEsol. The cells' scatter leaves a value unsure by several per cent or more, in all the methods alike, so close members' order is unsure. We didn't calculate whether a crystal would hold so much disorder. We compared about 680 of our results with about 3 defects for each 100 sites, in PBEsol, with the dilute limit by another method and program, which they needn't match exactly. In hosts with ample carriers, about 530 defects with no spin gave a median of 0.99 times that limit, with four fifths between 0.78 and 1.22 times, and all between 0.3 and 2.5. Another 70 weak scatterers, whose limit is under 5 µΩ·cm, gave 0.8 to 2.3 times, and 34 that were run with spin 0.2 to 1.9. In semimetals and other hosts with few carriers, 46 gave 0.1 to 3.3 times. That leaves out the cases that we call unresolved and ten whose guests lay in another place, and no larger amount was compared. The functionals share these errors, so their spread is no bound on them. This method narrowly passed its lab check on crystals. r²SCAN (or PBEsol, for three with moments) was off by a factor of 1.32 on average, where our limit for passing is 1.35, against the measured residual resistivities of 21 crystals with 2 to 26% of vacancies or solutes. It gave 0.6 to 1.3 times the measured value, but 3.5 times for one nitride whose perfect crystal is unstable. It put in the right order all ten pairs that differ only in amount, and whose measured values differ by over 20%. None had interstitials or exchanged atoms, and none was of NiAl, TiN, Ru, Mo, Rh or Ir."], "members": [{"member": "HfN (rock salt), with 12.0 for each 100 of all its sites, which is 24% of its N sites", "note": "In the relaxation up to 12% of a cell's atoms on sites moved by over 0.6 Å, so the lattice has partly rebuilt itself, and the name says only how it began. A cell changed its shape by 4%, which a film's surroundings might not allow.", "r²SCAN": 165.0, "PBEsol": 157.0, "LDA": 157.0}, {"member": "Ta2N (anti-CdI2 type), with 12.1 for each 100 of all its sites, which is 36% of its N sites", "note": "In the relaxation up to 15% of a cell's atoms on sites moved by over 0.6 Å, so the lattice has partly rebuilt itself, and the name says only how it began. A cell changed its shape by 4%, which a film's surroundings might not allow.", "r²SCAN": 181.0, "PBEsol": 173.0, "LDA": 171.0}, {"member": "TiN (rock salt), with 12.0 for each 100 of all its sites, which is 24% of its N sites", "r²SCAN": 111.0, "PBEsol": 110.0, "LDA": 110.0}, {"member": "ZrN (rock salt), with 12.0 for each 100 of all its sites, which is 24% of its N sites", "note": "In the relaxation up to 15 of a cell's atoms on sites moved by over 0.6 Å, so many of its defects may have changed their form, and the name says only how they began.", "r²SCAN": 126.0, "PBEsol": 123.0, "LDA": 123.0}], "agreement": {"margin": 2.0, "all methods": {"on_each_member's_sign": {"agree": 4, "disagree": 0}, "on_each_pair's_order": {"agree": 6, "disagree": 0}}, "PBEsol against r²SCAN": {"on_each_member's_sign": {"agree": 4, "disagree": 0}, "on_each_pair's_order": {"agree": 6, "disagree": 0}, "mean_difference": -5.0, "mean_absolute_difference_as_percent_of_the_mean_size": 3.4, "mean_absolute_difference_in_changes_between_members_as_percent_of_their_mean_size": 10.4}, "LDA against r²SCAN": {"on_each_member's_sign": {"agree": 4, "disagree": 0}, "on_each_pair's_order": {"agree": 6, "disagree": 0}, "mean_difference": -5.5, "mean_absolute_difference_as_percent_of_the_mean_size": 3.8, "mean_absolute_difference_in_changes_between_members_as_percent_of_their_mean_size": 12.9}}}]}